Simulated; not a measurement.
{"formula": "SrBi2Ta2O9", "space_group": "Cmc2_1", "property": "core-level shift in X-ray photoemission", "of": {"line": "Bi 4f", "reference": "bismuth, in space group 166"}, "method": {"name": "r²SCAN without spin–orbit coupling, with a core electron taken out of one atom in a supercell of 168 atoms, and the valence electrons relaxed (ΔSCF). Our own script subtracts the reference crystal's result", "program": "VASP 6.6.1, with our DFT code and pydefect 0.10.1 for a charged supercell's images", "known_error": "In our tests on 16 lines of oxides with a gap, 11 shifts were 0.4 to 1.5 eV above the measured ones, by 1.1 on average, and the others, which were Ti's and those of the narrow-gap Bi₂O₂Se, were up to 0.8 below them."}, "notes": ["The hole leaves the supercell charged. The screening part includes a correction of +0.29 eV for its periodic images, with the electrons' permittivity of 5.1 to 5.2 that our DFT code gives in r²SCAN.", "Counted from the valence band's top, as the known error's measurements of such crystals are too, a shift tells as much of that top as of the atom's charge. Counted from the Fermi level, as most spectra are, the line would lie higher by up to that top's real distance from the conduction band. The top is r²SCAN's, whose error differs between kinds of state, so a small shift between two crystals with unlike tops may be the functional's.", "A positive shift is a higher binding energy than the reference's. The initial-state part is from the level's depth in the ground state, and the screening part is positive where the hole is screened less well than in the reference. Satellites, vibrations and surfaces are left out.", "The level's depth is from the crystal's own cell, and the screening part from two runs of the supercell with the same settings, with the hole and without. There the hole's atom is a species of its own, and the others may have softer PAW files.", "The reference was calculated at its measured structure."], "caution": "Some of these results are doubtful; see the notes after them.", "values": {"binding_energy_from_the_valence_band_top_eV": 156.93, "binding_energy_shift_eV": -0.07, "initial_state_part_eV": -1.37, "screening_part_eV": 1.29, "counted_from": "the valence band's top", "reference_counted_from": "the Fermi level"}, "structure": {"cell": {"a": 25.136, "b": 5.553, "c": 5.558}, "sites": [["Sr", "4a", 0, 0.2479, 0], ["Bi", "8b", 0.1999, 0.2819, 0.0865], ["Ta", "8b", 0.0833, 0.2521, 0.4971], ["O", "4a", 0, 0.2068, 0.4828], ["O", "8b", 0.0675, 0.491, 0.7453], ["O", "8b", 0.0836, 0.0132, 0.2252], ["O", "8b", 0.1567, 0.317, 0.4772], ["O", "8b", 0.2502, 0.0203, 0.2954]], "relaxed_in": "r²SCAN", "starting_structure": "a measured one from the Crystallography Open Database"}, "ground_state": {"method": "r²SCAN", "program": "our DFT code", "energy_above_hull_meV_per_atom": 0, "magnetic_order": "none"}, "notes_on_the_results": {"notes": ["In the supercell of the reference, bismuth, the hole raises the Fermi level by 0.3 eV, so these energies may all be too low by up to that much.", "The remaining notes are on the crystal's structure and ground state.", "Without spin–orbit coupling, a wide gap in r²SCAN of an oxide of Bi is typically within about 10% of the measured edge of absorption."]}, "run_times": {"this_property": ["Our DFT code, r²SCAN DFPT permittivity and Born charges with their ground state (28 atoms, 60 k-points, further k-points of its own for the field's response): 49 s on 16 vCPUs (AMD EPYC).", "pydefect, image-charge correction: 2 s on 4 vCPUs (AMD EPYC).", "Its runs, timed or not, include those on its reference."]}}